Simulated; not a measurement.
{"formula": "AgCoInF6", "space_group": "P-31c", "property": "lattice thermal conductivity", "of": {"temperature_K": 600}, "method": {"name": "the phonons' Boltzmann equation with three-phonon, four-phonon and isotope scattering but none by spins, and wave-like tunnelling between branches, on forces from r²SCAN+U", "program": "The DFT code, phono3py 4.13 and FourPhonon 1.3, with our own scripts for the force constants", "known_error": "In our tests near 300 K, some in PBEsol, crystals that were too anharmonic for this method or had imaginary modes came out at 0.3 to 4 times the measured value."}, "notes": ["The crystal is taken as perfectly ordered, and any mixing of its elements on one kind of site, as in a solid solution, would usually lower the conductivity, and greatly if their masses differ widely.", "The forces are those of the ferromagnetic state that was calculated, at 0 K. Heat that the spins carry is left out, and so is their scattering of phonons. That scattering would lower the lattice's part, above all where the spins are disordered. In our test at 300 K, MnF₂, MnO and MnTe, and NiO and Fe₂O₃ with a U, came out at 0.7 to 1.4 times their measured conductivities, but Cr₂O₃ at 3.4 times.", "Wavevectors q are in the reciprocal axes of the conventional cell.", "The remaining notes are on the crystal's structure and ground state.", "In our tests on five chlorides and bromides, the gap in r²SCAN with a U was up to 1.5 eV too narrow. We have tested no fluoride, whose gap may be several eV too narrow.", "r²SCAN+U can choose the wrong magnetic order, or give one to a crystal that really has none."], "caution": "Some of these results are doubtful; see the notes after them.", "values": {"conductivity_W_per_m_K": null}, "structure": {"cell": {"a": 5.545, "c": 9.928}, "sites": [["Ag", "2b", 0, 0, 0], ["Co", "2c", "1/3", "2/3", 0.25], ["In", "2d", "2/3", "1/3", 0.25], ["F", "12i", 0.0051, 0.3668, 0.1417]], "relaxed_in": "r²SCAN+U (U = 2.3 eV on Co)", "starting_structure": "a calculated one from the Alexandria database"}, "ground_state": {"method": "r²SCAN+U", "program": "dft", "energy_above_hull_meV_per_atom": 43, "magnetic_order": "ferromagnetic", "kind_of_order_is_decided_in_this_method": false}, "notes_on_the_results": {"notes": ["The conductivity isn't settled, since in displacements as large as thermal motion's at 600 K the cubic forces are 32.8% of the harmonic ones, and we trust force constants of the lattice at rest only up to 30%. The fitted force constants give no imaginary phonon.", "Its phonons' widths are on average 12.3% of their frequencies, where we trust this perturbation theory only up to 8%. Without four-phonon scattering, whose calculated rates are unsure once they are so high, the mean width would be 7.8%. The solution itself came to 0.90 W/(m K), as a mean over directions. That and the figures below may be far off, and count as no values. In our tests, crystals that were too anharmonic mostly came out at 0.4 to 0.9 times their measured conductivities, but CuI at 4 times. The force constants were fitted to the forces in 78 randomly displaced supercells, with Born charges found by perturbation theory with PBEsol+U, on the crystal as relaxed in that, with a U of 3.32 eV on Co.", "By direction, the solution came to 1.04 W/(m K) in the plane of a and b, and 0.62 along c.", "The heat capacity is 2.72 MJ/(m³ K). In displacements as large as classical thermal motion's, the cubic forces are 33% of the harmonic ones. The strongest bonds set that figure, which says little of a loosely held atom. Over all the modes, most of which carry little heat, the phonons' widths are on average 12.3% of their frequencies, and would be 7.8% without four-phonon scattering. Four-phonon collisions make 28% of the scattering of those that carry the heat.", "Half of the heat is carried by phonons below 40 cm⁻¹, and nine tenths below 187, in a spectrum that reaches 487 and whose widest gap runs from 228 to 266. Half is carried by free paths of over 2.8 nm, in modes that hold 1.2% of the heat capacity. Half is carried by phonons that are faster than 1.5 km/s, and half by those that live longer than 1.8 ps. These medians follow whichever modes still carry the heat, so more scattering can raise them.", "By frequency, in steps of 50 cm⁻¹ from zero, the shares of the heat are 64, 16, 7, 4, 1, 1, 1 and 3%, with 4% above 400. By branch, counted from the lowest at each wavevector, the first 6 carry 15, 22, 21, 7, 5 and 3%, and the other 48 together 26%.", "These are the 8 modes with the largest shares of the heat on this mesh of 405 wavevectors, each with its number of equivalent wavevectors, its frequency, speed and lifetime, and their joint share: branch 3 at q = (1/9, 0, 0), ×6, 35 cm⁻¹, 4.5 km/s, 4.5 ps, 8.5%; branch 2 at q = (1/9, 0, 1/5), ×12, 19 cm⁻¹, 2.0 km/s, 8.3 ps, 5.5%; branch 2 at q = (1/9, 0, 0), ×6, 16 cm⁻¹, 2.1 km/s, 9.7 ps, 4.2%; branch 3 at q = (1/9, 0, 1/5), ×12, 40 cm⁻¹, 3.5 km/s, 2.1 ps, 4.2%; branch 1 at q = (1/9, 0, 1/5), ×12, 16 cm⁻¹, 1.6 km/s, 8.9 ps, 3.4%; branch 1 at q = (1/9, 0, 0), ×6, 11 cm⁻¹, 1.4 km/s, 15 ps, 2.8%; branch 2 at q = (2/9, −1/9, 1/5), ×6, 25 cm⁻¹, 1.7 km/s, 10 ps, 2.1%; branch 2 at q = (1/9, 1/9, 0), ×6, 26 cm⁻¹, 2.0 km/s, 7.1 ps, 2.0%. The modes nearest Γ also stand for the longer waves that the mesh misses, so their shares, and those of the lowest frequencies, depend on the mesh. The four-phonon rates are sampled at random, so the lifetime and share of a mode that is scattered mostly that way can be far off.", "It would be 21% higher without four-phonon scattering, the same with one isotope of each element, and the same by relaxation times, which treat every collision as resisting the flow. Tunnelling between modes gives 50% of it, or 0.45 W/(m K), which is left out of the shares of the heat above. Our own correction for the longest sound waves, which phono3py's mesh samples poorly, gives 7% of the conductivity. In grains of 100 nm, whose walls scatter every phonon, it is 0.86 W/(m K), or 96% as much. That includes 0.45 W/(m K) of tunnelling, which was calculated again with the walls' scattering added to the modes' widths. Of the heat in those grains, tunnelling aside, half is carried below 40 cm⁻¹ and nine tenths below 192, and the lowest three branches carry 55%. With tunnelling, the conductivity within such a grain is 0.99 W/(m K) along a, 0.99 along b and 0.60 along c. Tunnelling isn't calculated again for the mean values without four-phonon scattering and with one isotope of each element, but is held at 0.45 W/(m K).", "By the fitted force constants, the lowest optical mode at Γ is 47 cm⁻¹, moving the atoms mostly perpendicular to c, with 41% of its kinetic energy on In, 39% on F and 20% on Co; and the lowest mode of the waves that double the cell, at A, is 28 cm⁻¹, moving the atoms mostly perpendicular to c, with 31% of its kinetic energy on In, 31% on F, 23% on Ag and 16% on Co. Under 40 cm⁻¹ the fit can be off by tens of cm⁻¹, and can hide a weak instability. A mode can be low because its atoms are heavy, so these shares needn't show which atom is held most loosely.", "At 600 K its phonons are strongly damped. Heat then also shifts their frequencies, which is left out, and can change the value by a third or more.", "A separate calculation of its harmonic spectrum, by frozen waves, found no imaginary mode at its own wavevectors.", "The remaining notes are on the crystal's structure and ground state.", "The magnetic order is undecided, since the lowest states are too close to rank with confidence."]}, "run_times": {"this_property": ["Drawing of randomly displaced supercells: 2 s on 4 vCPUs (AMD EPYC).", "r²SCAN+U single point, 82 runs (spin-polarised): from 16 s (54 atoms, 6 k-points) to 3.0 min (90 atoms, 2×2×2 k-mesh) on 16 vCPUs, summing to 95 min.", "PBEsol+U single point, 5 runs (18 atoms, spin-polarised): from 17 s (32 k-points, light settings) to 70 s (196 k-points) on 4 vCPUs (Intel Xeon), summing to 2.6 min.", "PBEsol+U search for the lowest filling of the orbitals, 2 runs (18 atoms, 12 k-points, spin-polarised, light settings): 9 s to 1.9 min each on 4 vCPUs (Intel Xeon).", "PBEsol+U relaxation (18 atoms, 48 k-points, spin-polarised, 6 steps): 13 s on 16 vCPUs (Intel Xeon).", "PBEsol+U single point with band energies, 2 runs (18 atoms, 196 k-points, spin-polarised): 23 s (bands at 27 k-points) and 33 s (bands at 35 k-points) on 16 vCPUs (Intel Xeon).", "PBEsol+U DFPT permittivity and Born charges with their ground state (18 atoms, 108 k-points, 144-point k-mesh for the field's response in a reduced basis, spin-polarised): 4.5 min on 16 vCPUs (Intel Xeon).", "phono3py and FourPhonon, phonon Boltzmann transport with three-phonon scattering and randomly sampled four-phonon processes, after a fit of force constants to given forces (18 atoms, 405 three-phonon q-points): 4.2 min on 16 vCPUs (AMD EPYC).", "Together these used 28 vCPU-hours."]}}